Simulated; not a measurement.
{"formula": "Y2(CO3)3", "space_group": "I2_13", "property": "point defect", "of": {"defect": "interstitial Cu"}, "method": {"name": "HSE06 supercell at one k-point, with the atoms held where r²SCAN left them after a search in PBEsol, and corrected for its size", "program": "VASP 6.6.1, with our DFT code for the band gap and the permittivities, and pydefect 0.10.1 for the correction", "known_error": "Twelve levels of V to Ni in five semiconductors, none an oxide or halide, lay 0.2 eV too near the valence band on average and up to 0.75."}, "notes": ["The study in r²SCAN has these doubts. A charge more negative than −1 would be unusual for this defect, and isn't counted. Its last electrons may be trapped on the host's atoms beside it. Whether a charge more negative than −1 is stable isn't known, since that turns on an energy that this method can't give. The hybrid ran only on its structures, so a level beside a charge of −3 isn't settled here either.", "Where Cu has a partly filled d or f shell, its levels are less sure, since its structures and spins come from semilocal functionals, and a hybrid too can misplace such a shell.", "Each charge's spin was chosen at a k-point that splits degenerate levels, and in PBEsol unless another came close there, so a higher one may be the true one. Only its likeliest places were calculated, so a lower one may have been missed. Only the nearest neighbours are listed, so longer bonds may be left out.", "The remaining notes are on the crystal's structure and ground state.", "The gap in r²SCAN is typically 20 to 30% too narrow, by our tests."], "caution": "Some of these results are doubtful; see the notes after them.", "values": {"host_band_gap_eV": 7.73, "stable_charges": [2, 1, -1], "further_charges_may_be_stable": true, "transition_levels": [{"charges": "+2/+1", "above_valence_band_eV": 2.04, "below_conduction_band_eV": 5.69}, {"charges": "+1/-1", "above_valence_band_eV": 5.3, "below_conduction_band_eV": 2.43}]}, "structure": {"cell": {"a": 9.12}, "sites": [["Y", "8a", 0.0281, 0.0281, 0.0281], ["C", "12b", 0.3371, 0, 0.25], ["O", "12b", 0.4778, 0, 0.25], ["O", "24c", 0.0032, 0.3723, 0.2694]], "relaxed_in": "r²SCAN", "starting_structure": "a guess, made by putting other elements into another crystal's structure, and relaxing or resizing it with learned potentials"}, "ground_state": {"method": "r²SCAN", "program": "our DFT code", "energy_above_hull_meV_per_atom": 0, "magnetic_order": "none"}, "notes_on_the_results": {"notes": ["Charges from +3 to −3 were calculated, in a supercell of 112 atoms whose images lie 12.9 Å apart. There, at one mean-value k-point, away from Γ, VASP relaxed 16 defect structures with PBEsol, and then, with r²SCAN, the best at each charge that the defect held. A relaxation stops, often at its first step in the second functional, once it is predicted to gain under 4 meV more in the first or 8 meV in the second, and that gain is counted. One that runs out of steps may have up to 50 meV left. The size correction (after Kumagai and Oba) uses a static permittivity of 7.4.", "VASP then ran HSE06 on seven of the defect's structures and on the perfect cell, with the atoms held. Those are the states that were stable in r²SCAN or might become so, with any other spin that lay lowest in PBEsol but that neither of the two could hold, and the hybrid hasn't tested any other charge. The valence-band top is the perfect cell's highest level, moved by r²SCAN's step from its k-point to the true top, and the gap of 7.7 eV is HSE06's by our DFT code.", "As the Fermi level rises through the gap, the defect's charge seems to go from +2 to +1, then −1, then −3. (+2/+1) lies 2.04 eV above the valence-band top and 5.69 eV below the conduction-band bottom. (+1/−1) lies 5.30 eV above the valence-band top and 2.43 eV below the conduction-band bottom. It takes more than one electron at once (negative U), and there the charge 0 lies 0.39 eV higher. (−1/−3) isn't settled, and came out 6.94 eV above the valence-band top and 0.79 eV below the conduction-band bottom. It takes more than one electron at once (negative U), and there the charge −2 lies 0.11 eV higher.", "Counting from the valence-band top, the study from r²SCAN's energies, in the same gap, has (+3/+2) at 0.24 eV; (+2/+1) at 1.98 eV; (+1/−1) at 5.11 eV; (−1/−3) at 6.80 eV. Not all of that study's levels are settled.", "At a charge of +1, it has 2 O at 1.91 Å. At a charge of +2, with one unpaired electron and 77% of the atoms' spin on one Cu, it has 4 O at 1.94 to 2.02 Å. At a charge of −1, it has 1 C at 1.92 Å and 1 O at 1.98 Å, and one C atom has moved 0.9 Å towards it. At a charge of −3, it has 2 C at 1.91 Å, and one O atom has moved 0.9 Å away from it.", "HSE06 often makes so wide a gap too narrow, by a few tenths of an eV or, in the widest, by over 2 eV, so levels may lie further from one edge or both than is given, and one just inside the true gap may be missed."]}, "run_times": {"this_property": ["Our DFT code, r²SCAN single point (28 atoms, 3×3×3 k-mesh): 11 s on 4 vCPUs (AMD EPYC).", "Our DFT code, HSE06 single point with band energies (28 atoms, 3×3×3 k-mesh, bands at 3 k-points): 75 s on 16 vCPUs (AMD EPYC).", "Our DFT code, r²SCAN single point with band energies (28 atoms, 4×4×4 k-mesh, bands at 4 k-points): 17 s on 4 vCPUs (AMD EPYC).", "Our DFT code, r²SCAN DFPT Γ-point phonons, permittivity and Born charges with their ground state (28 atoms, 3×3×3 k-mesh, further k-points of its own for the field's response): 43 s on 16 vCPUs (AMD EPYC).", "pydefect, finite-size charge corrections, 28 runs: 1 to 3 s each on 4 vCPUs, summing to 61 s.", "Its runs, timed or not, include those on the perfect crystal, and the semilocal search for the defect's structures."]}}